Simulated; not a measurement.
{"formula": "NaFe(SO4)2", "space_group": "C2/m", "property": "magnetic ground state among collinear orders", "method": {"name": "r²SCAN+U (U = 2.5 eV on Fe)", "program": "dft", "known_error": "On oxides and halides with a U in our tests, it told rightly whether a magnet has a net moment or is an antiferromagnet in 158 of 184, missed measured ordered moments by 0.3 μB on average, and gave an order to 10 of 11 that really have none. Its competing phases and elements may have used one too. Put on one zero, their energies agreed within 0.13 meV per atom in nine of ten, but about one magnetic run in fifty ended in another state."}, "notes": ["The moments are spins alone, and a site's is that within a sphere whose radius is about 0.4 of its atom's shortest bond.", "A label such as O1 counts that element's sites, in the structure's order.", "In our tests on oxides, the gap in r²SCAN with a U missed measured ones by 0.5 eV on average, and was about as often too wide as too narrow."], "caution": "Some of these results are doubtful; see the notes after them.", "values": {"magnetic_order": "antiferromagnetic", "kind_of_order_is_decided_in_this_method": true, "net_moment_μB_per_formula_unit": 0.0, "site_moments_μB": {"Fe": [4.03, -4.03], "O1": [0.07, -0.07], "O3": [0.06, -0.06]}, "list_of_orders": [{"order": "the ground state's order (spins opposed in half of the Fe–Fe pairs at 4.78 Å and none at 7.09 Å)", "energy_meV_per_magnetic_atom": -10.2}, {"order": "spins opposed in half of the Fe–Fe pairs at 4.78 Å and all at 7.09 Å", "energy_meV_per_magnetic_atom": -10.2}, {"order": "spins opposed in all of the Fe–Fe pairs at 4.78 Å and none at 7.09 Å", "energy_meV_per_magnetic_atom": -4.8}, {"order": "spins opposed in all of the Fe–Fe pairs at 4.78 Å and all at 7.09 Å", "energy_meV_per_magnetic_atom": -4.8}, {"order": "parallel spins", "energy_meV_per_magnetic_atom": 0}]}, "structure": {"cell": {"a": 8.019, "b": 5.2, "c": 7.09, "beta": 91.52}, "sites": [["Na", "2a", 0, 0, 0], ["Fe", "2c", 0, 0, 0.5], ["S", "4i", 0.3601, 0, 0.723], ["O", "4i", 0.2406, 0, 0.5599], ["O", "4i", 0.2824, 0, 0.9036], ["O", "8j", 0.0313, 0.2672, 0.2947]], "relaxed_in": "r²SCAN+U (U = 2.5 eV on Fe)", "starting_structure": "a calculated one from the Materials Project"}, "ground_state": {"method": "r²SCAN+U", "program": "dft", "energy_above_hull_meV_per_atom": 0}, "notes_on_the_results": {"notes": ["By their coarse meshes of k-points, the list's energies can be several meV off.", "Spins are opposed in half of the Fe–Fe pairs at 4.78 Å and in all at 5.20 Å. The spins form alternating (110) layers, 4.4 Å apart.", "This is the lowest state found from seven collinear starts. The list's distances and energies, per Fe, are from rougher runs with fewer k-points, on the structure relaxed from parallel spins. With the full k-points, and relaxed only where that promised a gain, this state lies 10.2 meV per Fe below parallel spins. Relaxing this order promised next to no gain, so its structure is the one to which the parallel start relaxed. The list leaves out further states, from 0.0 up."]}}